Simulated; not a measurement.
{"formula": "Sr4CrTaO8", "space_group": "Cmmm", "property": "refractive index and optical absorption", "method": {"name": "r²SCAN+U by independent particles, moved to HSE06's gap, without excitons, local fields, phonons or spin–orbit coupling", "program": "dft", "known_error": "We have no test on magnets, and in our tests on 54 other crystals with direct gaps over 1.2 eV, it missed the refractive index measured below the gap by 3% on average."}, "notes": ["In a magnet one shift for all transitions is crude, and those within an ion's own shell, which colour many such crystals, are missing.", "Spin–orbit coupling, which is left out, narrows the band gap by an estimated 0.06 eV, and may move the onsets by as much.", "The onsets share the error of HSE06's gap. In our tests on 44 magnetic insulators of 3d metals, HSE06 missed the measured gap, mostly an edge of absorption, by 0.7 eV on average, and was usually too wide.", "The remaining notes are on the crystal's structure and ground state.", "In our tests on oxides, the gap in r²SCAN with a U missed measured ones by 0.5 eV on average, and was about as often too wide as too narrow.", "r²SCAN+U can choose the wrong magnetic order, or give one to a crystal that really has none."], "values": {"refractive_index_at_long_wavelengths": 1.98, "electronic_permittivity": 3.92, "refractive_index_at_589_nm": 2.02, "birefringence_at_long_wavelengths": 0.003, "birefringence_at_589_nm": 0.001, "abbe_number": 33, "onset_of_direct_absorption_at_1_per_μm_eV": 4.64, "onset_above_band_gap_eV": 0.3, "onset_of_direct_absorption_at_10_per_μm_eV": 4.95, "direct_absorption_at_589_nm_per_μm": 0, "efficiency_of_an_ideal_solar_cell_0.5_μm_thick_by_direct_absorption_percent": 0.0}, "structure": {"cell": {"a": 5.545, "b": 12.671, "c": 5.537}, "sites": [["Sr", "4i", 0, 0.3515, 0], ["Sr", "4j", 0, 0.145, 0.5], ["Cr", "2a", 0, 0, 0], ["Ta", "2c", 0.5, 0, 0.5], ["O", "4i", 0, 0.1602, 0], ["O", "4j", 0, 0.3404, 0.5], ["O", "8o", 0.2501, 0, 0.2513]], "relaxed_in": "r²SCAN+U (U = 1 eV on Cr)", "starting_structure": "a guess, made by putting other elements into another crystal's structure, and relaxing or resizing it with learned potentials"}, "ground_state": {"method": "r²SCAN+U", "program": "dft", "energy_above_hull_meV_per_atom": 0, "magnetic_order": "antiferromagnetic"}, "notes_on_the_results": {"notes": ["Every transition is moved up by 1.18 eV, which makes the least direct gap 4.35 eV, as in HSE06. That is also its band gap, to within 0.02 eV.", "The transition across r²SCAN+U's least direct gap is forbidden or nearly so: its Kane energy 2|p|²/m is under 0.01 eV. The first transition at that point whose mean Kane energy is 1 eV or more lies 1.82 eV higher.", "Some polarisation reaches 1 per μm at 4.62 eV, and at 4.72 eV all of them do, a spread of 0.10 eV. By axis, it is first reached at 4.69 eV along a, 4.65 eV along b and 4.62 eV along c.", "Up to 11 eV, the mean ε₂, smoothed, has peaks of 1.7 at 5.1 eV, 4.4 at 6.4 eV and 5.2 at 7.7 eV."]}, "run_times": {"this_property": ["HSE06 single point with band energies (28 atoms, 18 k-points, bands at 6 k-points, spin-polarised): 88 s on 16 vCPUs (AMD EPYC).", "r²SCAN+U single point with independent-particle optics, 2 runs (28 atoms, 128 k-points, spin-polarised): 52 s (1 k-point for the optics, 104 empty bands) and 45 min (144 empty bands) on 16 vCPUs (AMD EPYC).", "Together these used 13 vCPU-hours."]}}